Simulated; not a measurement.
{"formula": "Ba3SnP4", "space_group": "Pnma", "property": "band gap", "method": {"name": "HSE06, without phonons or spin–orbit coupling, but for the values that name the coupling", "program": "dft", "known_error": "In our tests on 150 semiconductors to which it gave 1 to 4 eV, HSE06 missed the measured gap by 0.3 eV on average, and was up to about 1 eV too narrow in ionic ones."}, "notes": ["HSE06's band edges were sought on its k-mesh, at points where the ground state's bands lie at or near their edges, and where its own levels pointed to a narrower gap. So a place that symmetry doesn't fix is usually taken from those bands, and is only rough.", "The change that spin–orbit coupling makes to the gap is from HSE06 made self-consistent with it.", "Coordinates of k are in the reciprocal axes of the conventional cell."], "values": {"band_gap_eV": 1.09, "gap_type": "indirect", "valence_top_at": "near k = (0.4, 0, 0)", "conduction_bottom_at": "near k = (0, 0, 0.39)", "least_direct_gap_eV": 1.2, "least_direct_gap_at": "Γ", "band_gap_with_spin_orbit_eV": 1.09, "least_direct_gap_with_spin_orbit_eV": 1.2}, "structure": {"cell": {"a": 8.602, "b": 10.89, "c": 10.03}, "sites": [["Ba", "4c", 0.1631, 0.25, 0.093], ["Ba", "8d", 0.0496, 0.5495, 0.313], ["Sn", "4c", 0.2719, 0.25, 0.546], ["P", "4c", 0.0325, 0.25, 0.4077], ["P", "4c", 0.1928, 0.25, 0.7821], ["P", "8d", 0.1163, 0.5349, 0.9696]], "relaxed_in": "r²SCAN+rVV10", "starting_structure": "a calculated one from the Alexandria database"}, "ground_state": {"method": "r²SCAN+rVV10", "program": "dft", "energy_above_hull_meV_per_atom": 37, "band_gap_eV": 0.76, "band_gap_with_spin_orbit_eV": 0.76, "magnetic_order": "none"}, "run_times": {"this_property": ["HSE06 single point with band energies, 2 runs (32 atoms): 18 s (4 k-points, bands at 2 k-points) and 37 s (8 k-points, bands at 8 k-points) on 32 vCPUs (AMD EPYC).", "HSE06+SOC single point with band energies (32 atoms, 4 k-points, bands at 2 k-points): 96 s on 32 vCPUs (AMD EPYC).", "Together these used 81 vCPU-minutes."]}}